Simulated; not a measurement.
{"formula": "Zn2Ga5Sn", "space_group": "Immm", "property": "orbital make-up of the electronic states", "method": {"name": "r²SCAN, with Löwdin's projections of the states", "program": "our DFT code", "known_error": "In our tests on 61 crystals, our DFT code and VASP agreed within 0.05 eV on a centre and 1 point on a share nine times in ten, but another choice of orbitals often changes a share by 10 to 60% of itself, and typically moves a centre by 0.1 eV, or by 0.3 for an early metal's d and 0.7 for a metal's p."}, "notes": ["Our DFT code projects the states on free atoms' orbitals, made orthogonal by Löwdin's method, and our own script averages over energy, so counts and shares are approximate.", "A shell's centre is the mean energy of the middle 80% of its filled states, over all its element's atoms, and its marks are the means around their 10% and 90% points. Its count includes its share of the bonds, so a formally empty shell has one too.", "In our tests against measurement (in arXiv:1505.05245 and arXiv:2007.11150), r²SCAN put the d states of Zn and Cd 1.6 to 3.2 eV too high.", "Energies are from the Fermi level, and states are counted down to −17 eV. A shell may have gaps between its marks, so its centre is a mean and needn't be a level. Weight in a distant band can pull a mark far out, and the centre too.", "Densities of states are of both spins, and are converged to about 5%, except beside narrow peaks and in dips. Those at the Fermi level are averaged over about 0.1 eV, so beside a steep edge they take in its tail.", "The rest of the states lies in shells that aren't named, such as most elements' outer s, or in no orbital, as between the atoms. Most metals' empty p shells aren't projected on, so their neighbours' counts and shares take in part of that weight.", "These states are calculated without spin–orbit coupling, which would split Sn 5p.", "The remaining notes are on the crystal's structure and ground state.", "r²SCAN puts grey tin, the reference for Sn, about 0.1 eV per atom too far below white tin, the metal (against the real difference in Mehl et al., arXiv:2010.07168). So a metal's formation energy can be about 0.1 eV too high for each Sn atom, as our fit to measured intermetallics also finds, with a wide scatter. That changes its energy above the hull only where elemental Sn is a competing phase."], "caution": "The crystal's structure or ground state is in some doubt; see the notes after the results.", "values": {"filled_shells": {"Zn 3d": {"electrons_per_atom": 9.9, "centre_eV": -7.99, "lower_mark_eV": -8.3, "upper_mark_eV": -7.6}, "Ga 4s": {"electrons_per_atom": 1.3, "centre_eV": -5.82, "lower_mark_eV": -10.2, "upper_mark_eV": -1.3}, "Ga 4p": {"electrons_per_atom": 2.1, "centre_eV": -4.23, "lower_mark_eV": -9.2, "upper_mark_eV": -0.8}, "Sn 5s": {"electrons_per_atom": 1.7, "centre_eV": -6.42, "lower_mark_eV": -9.6, "upper_mark_eV": -2.1}, "Sn 5p": {"electrons_per_atom": 2.3, "centre_eV": -3.02, "lower_mark_eV": -7.9, "upper_mark_eV": -0.5}}, "states_at_the_fermi_level_per_eV_per_atom": 0.35, "mean_states_per_eV_per_atom_in_ranges_from_the_fermi_level": {"−1.5 to 0 eV": 0.35, "−0.3 to 0 eV": 0.35, "0 to 0.3 eV": 0.35, "0 to 1.5 eV": 0.38}, "shares_at_the_fermi_level_percent": {"Ga 4p": 46, "Ga 4s": 21, "Sn 5p": 19, "Sn 5s": 2, "Zn 3d": 1, "the rest": 11}, "states_at_the_fermi_level_per_eV_per_atom_of_its_element": {"Zn 3d": 0.014, "Ga 4s": 0.12, "Ga 4p": 0.26, "Sn 5s": 0.063, "Sn 5p": 0.52}}, "structure": {"cell": {"a": 3.92, "b": 7.914, "c": 9.548}, "sites": [["Zn", "4i", 0, 0, 0.2688], ["Ga", "2a", 0, 0, 0], ["Ga", "8l", 0, 0.3025, 0.3592], ["Sn", "2d", 0.5, 0, 0.5]], "relaxed_in": "r²SCAN", "starting_structure": "a calculated one from the Alexandria database"}, "ground_state": {"method": "r²SCAN", "program": "our DFT code", "energy_above_hull_meV_per_atom": 126, "magnetic_order": "none"}, "notes_on_the_results": {"notes": ["Within 1.5 eV of the Fermi level the density of states, per eV and atom and averaged over about 0.1 eV, is highest (0.43) at the upper end of that range. Within 1.5 eV of the Fermi level it is lowest (0.31) at −0.60 eV.", "The remaining notes are on the crystal's structure and ground state.", "The crystal's relaxation moved far from the starting structure."]}, "run_times": {"this_property": ["Our DFT code, r²SCAN single point with density of states (8 atoms, 10×10×10 k-mesh, 18×18×18 k-mesh for the density of states): 1.8 min on 16 vCPUs (Intel Xeon)."]}}